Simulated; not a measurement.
{"formula": "Co2MoGa", "space_group": "P4/mmm", "property": "magnetic ordering temperature, exchange couplings and magnons", "method": {"name": "r²SCAN linear response, with a classical Monte Carlo", "program": "The DFT code and UppASD 6.0.2"}, "notes": ["The spins are turned slightly, with all the electrons free to relax, and the energy is mapped on E = −Σ J e·e over pairs of unit vectors, so a positive J favours parallel spins.", "The Curie–Weiss temperature is much rougher than an ordering temperature, and can have the wrong sign where couplings compete.", "A coupling's neighbours are the number of such pairs that an atom of its first site has, on average.", "The remaining notes are on the crystal's structure and ground state.", "r²SCAN puts the magnetic metals Cr, Fe and Co too low in energy beside many of their compounds, so one that has been made can seem unstable, most of all where that element is among its competing phases.", "r²SCAN can give a metal moments that are too large, or that the real one lacks, and can choose the wrong order."], "caution": "Some of these results are doubtful; see the notes after them.", "values": {"neel_temperature_K": 411, "mean_field_temperature_K": 636, "curie_weiss_temperature_K": -897, "model_keeps_the_order": true, "magnon_bandwidth_meV": 329, "fastest_magnon_speed_km_per_s": 86, "mean_spins_with_what_they_induce_μB": {"Co": 1.19}, "chief_couplings": [{"pair": "Co–Co", "distance_Å": 2.76, "neighbours": 4, "spins": "opposed", "J_meV": -35.7}, {"pair": "Co–Co", "distance_Å": 3.11, "neighbours": 1, "spins": "parallel", "J_meV": 10.8}, {"pair": "Co–Co", "distance_Å": 3.48, "neighbours": 1, "spins": "opposed", "J_meV": -29.9}, {"pair": "Co–Co", "distance_Å": 3.9, "neighbours": 4, "spins": "parallel", "J_meV": -6.3}, {"pair": "Co–Co", "distance_Å": 4.15, "neighbours": 4, "spins": "opposed", "J_meV": -7.4}, {"pair": "Co–Co", "distance_Å": 5.52, "neighbours": 4, "spins": "parallel", "J_meV": -4.9}]}, "structure": {"cell": {"a": 2.758, "c": 6.582}, "sites": [["Co", "2g", 0, 0, 0.2641], ["Mo", "1c", 0.5, 0.5, 0], ["Ga", "1d", 0.5, 0.5, 0.5]], "relaxed_in": "r²SCAN", "starting_structure": "a calculated one from the Alexandria database"}, "ground_state": {"method": "r²SCAN", "program": "dft", "energy_above_hull_meV_per_atom": 65, "magnetic_order": "antiferromagnetic"}, "notes_on_the_results": {"notes": ["The state that began with all its spins parallel has lost its moments, and lies 87 meV per spin above this order in r²SCAN, which is far less than parallel spins do in the model. So its spins don't follow the model, and none of these values can be relied on.", "In this calculation it is a metal.", "All of one atom's couplings add up to: Co +164 meV. In such a sum each counts as positive where it favours this order. The model fades them out between 12 and 24 Å, and each sum is of the faded ones, though the chief couplings are given whole. In the model, parallel spins lie 198 meV per spin above this order, with the structure held.", "In the model this order is stable against every small turn, so no spiral, canting or other order lies lower.", "Moments this small change their size as they turn, which the model leaves out, so the temperatures may be wrong by a factor of two or more. Couplings that oppose this order cancel 37% of those that favour it. The Monte Carlo's figure is sensitive to errors in that share.", "The magnons are from linear spin-wave theory without anisotropy. The long waves' speed in the slowest direction couldn't be settled. The higher magnons would be broadened by the electrons' spin flips. The model holds these small moments at a fixed size, so its magnons may be far off.", "The response is on a k-mesh of 1,125 points, with a smearing of 0.1 eV.", "A metal's distant couplings converge slowly. In our test on 142 metals of up to 16 atoms, by the force theorem, a k-mesh 1.5 times as fine, with the couplings faded out by 36 Å, changed the mean-field temperature by a median 1%. It changed those stiffnesses and magnon speeds that we would give as values by a median 3%, and one in ten by over 14%, and it reversed the order's stability against small turns in 9 of the metals."]}, "run_times": {"this_property": ["r²SCAN single point (8 atoms, 147 k-points, spin-polarised, light settings): 9 s on 4 vCPUs (AMD EPYC).", "r²SCAN single point with exchange couplings (8 atoms, 1,125 k-points, spin-polarised): 13 min on 8 vCPUs (Intel Xeon).", "UppASD, classical Heisenberg Monte Carlo temperature scan with the model's ground state and spin waves (4 spins and 4,620 couplings per cell, supercells of some thousands of spins): 7.2 min on 4 vCPUs (AMD EPYC).", "Together these used 2.2 vCPU-hours."]}}